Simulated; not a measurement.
{"formula": "FeNi6Zn", "space_group": "P4/mmm", "property": "magnetic ground state among collinear orders", "method": {"name": "r²SCAN", "program": "dft", "known_error": "On metals of V to Ni other than oxides and halides in our tests, it told rightly whether a magnet has a net moment or is an antiferromagnet in 82 of 96, made strong magnets' net moments 14% too large on average, and gave moments to 13 of 22 that have no magnetic order. Its competing phases and elements may have used any of our builds. Put on one zero, their energies agreed within 0.13 meV per atom in nine of ten, but about one magnetic run in fifty ended in another state."}, "notes": ["The moments are spins alone, and a site's is that within a sphere whose radius is about 0.4 of its atom's shortest bond.", "A label such as Ni1 counts that element's sites, in the structure's order.", "Moments that are too large can reverse the polarisation's sign, as they do in iron.", "r²SCAN puts the magnetic metals Cr, Fe and Co too low in energy beside many of their compounds, so one that has been made can seem unstable, most of all where that element is among its competing phases.", "In our tests r²SCAN made most magnetic metals' net moments too large, a few by over half. A weak moment can be several times too large, and even a large one may not be real."], "caution": "Some of these results are doubtful; see the notes after them.", "structure": {"cell": {"a": 3.534, "c": 6.992}, "sites": [["Fe", "1a", 0, 0, 0], ["Ni", "1c", 0.5, 0.5, 0], ["Ni", "1d", 0.5, 0.5, 0.5], ["Ni", "4i", 0, 0.5, 0.2461], ["Zn", "1b", 0, 0, 0.5]], "relaxed_in": "r²SCAN", "starting_structure": "a calculated one from the Alexandria database"}, "values": {"magnetic_order": "ferromagnetic", "kind_of_order_is_decided_in_this_method": true, "net_moment_μB_per_formula_unit": 6.51, "magnetisation_T": 0.87, "site_moments_μB": {"Fe": 3.14, "Ni1": 0.74, "Ni2": 0.53, "Ni3": 0.67, "Zn": -0.04}, "spin_polarisation_at_fermi_level_percent": -32, "list_of_orders": [{"order": "parallel spins", "energy_meV_per_magnetic_atom": 0}, {"order": "spins opposed in none of the Fe–Fe pairs at 3.53 Å and half at 7.00 Å", "energy_meV_per_magnetic_atom": 12.3}, {"order": "spins opposed in none of the Fe–Fe pairs at 3.53 Å and all at 7.00 Å", "energy_meV_per_magnetic_atom": 27}, {"order": "spins opposed in half of the Fe–Fe pairs at 3.53 Å and all at 7.00 Å", "energy_meV_per_magnetic_atom": 66}, {"order": "spins opposed in all of the Fe–Fe pairs at 3.53 Å and none at 7.00 Å", "energy_meV_per_magnetic_atom": 75}]}, "ground_state": {"method": "r²SCAN", "program": "dft", "energy_above_hull_meV_per_atom": 2}, "notes_on_the_results": {"notes": ["By their coarse meshes of k-points, the list's energies can be several meV off.", "The polarisation is averaged over about 0.1 eV, and is negative since it favours the minority spin.", "This is the lowest state found from nine collinear starts. The list's distances and energies, per Fe or Ni atom, are from rougher runs with fewer k-points, on the structure relaxed from parallel spins. With the two compared states relaxed and with the full k-points, the best other state of short period (spins opposed in none of the pairs at 3.53 Å and all at 7.00 Å) lies 28 meV per Fe or Ni atom higher. An order that turns over less often, as with two layers up and two down, or unevenly, as with one spin in four, lies closer to parallel spins, at +12.3 meV per Fe or Ni atom in the rougher runs, but isn't counted as the best other state. The list leaves out further states, from +77 up."]}}